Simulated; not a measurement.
{"formula": "LaSe2", "space_group": "P4/nmm", "property": "orbital make-up of the electronic states", "method": {"name": "r²SCAN+rVV10, with Löwdin's projections of the states", "program": "our DFT code", "known_error": "In our tests on 61 crystals, our DFT code and VASP agreed within 0.05 eV on a centre and 1 point on a share nine times in ten, but another choice of orbitals often changes a share by 10 to 60% of itself, and typically moves a centre by 0.1 eV, or by 0.3 for an early metal's d and 0.7 for a metal's p."}, "notes": ["Our DFT code projects the states on free atoms' orbitals, made orthogonal by Löwdin's method, and our own script averages over energy, so counts and shares are approximate.", "A shell's centre is the mean energy of the middle 80% of its filled states, over all its element's atoms, and its marks are the means around their 10% and 90% points. Its count includes its share of the bonds, so a formally empty shell has one too.", "Energies are from the Fermi level, and states are counted down to −12 eV, or −17 for La 5d and Se 4p. A shell may have gaps between its marks, so its centre is a mean and needn't be a level. Weight in a distant band can pull a mark far out, and the centre too.", "Densities of states are of both spins, and are converged to about 5%, except beside narrow peaks and in dips. Those at the Fermi level are averaged over about 0.1 eV, so beside a steep edge they take in its tail.", "The rest of the states lies in shells that aren't named, such as most elements' outer s, or in no orbital, as between the atoms. Most metals' empty p shells aren't projected on, so their neighbours' counts and shares take in part of that weight.", "The d shell of La is wide enough to take in part of the neighbours' states, so its weight in the filled states and at the Fermi level can be too high.", "The f shell of La is empty in the free atom, so its count is mixed in from other states, and its weight in the filled states and at the Fermi level depends much on the projection.", "These states are calculated without spin–orbit coupling, which would split Se 4p.", "The remaining notes are on the crystal's structure and ground state.", "A real form can lie above another if it is made at high pressure or temperature. DFT can also misrank two forms, as r²SCAN puts rutile above anatase, and hcp Co above bcc."], "caution": "The crystal's structure or ground state is in some doubt; see the notes after the results.", "values": {"filled_shells": {"La 5d": {"electrons_per_atom": 1.8, "centre_eV": null, "lower_mark_eV": null, "upper_mark_eV": -2.0}, "La 4f": {"electrons_per_atom": 0.2, "centre_eV": -2.14, "lower_mark_eV": -3.6, "upper_mark_eV": -0.9}, "Se 4p": {"electrons_per_atom": 4.4, "centre_eV": -2.96, "lower_mark_eV": -4.8, "upper_mark_eV": -1.4}}, "states_at_the_fermi_level_per_eV_per_atom": 0.15, "mean_states_per_eV_per_atom_in_ranges_from_the_fermi_level": {"−1.5 to 0 eV": 0.23, "−0.3 to 0 eV": 0.15, "0 to 0.3 eV": 0.17, "0 to 1.5 eV": 0.24}, "shares_at_the_fermi_level_percent": {"Se 4p": 83, "La 5d": 7, "La 4f": 5, "the rest": 5}, "states_at_the_fermi_level_per_eV_per_atom_of_its_element": {"La 5d": 0.031, "La 4f": 0.024, "Se 4p": 0.19}}, "structure": {"origin_choice": 2, "cell": {"a": 4.213, "c": 8.636}, "sites": [["La", "2c", 0.25, 0.25, 0.2754], ["Se", "2a", 0.75, 0.25, 0], ["Se", "2c", 0.25, 0.25, 0.6345]], "relaxed_in": "r²SCAN+rVV10", "starting_structure": "a calculated one from the Materials Project"}, "ground_state": {"method": "r²SCAN+rVV10", "program": "our DFT code", "energy_above_hull_meV_per_atom": 35, "magnetic_order": "none"}, "notes_on_the_results": {"notes": ["Part of La 5d lies far down, among the s bands, which pull its lower mark down to −12.0 eV, and can pull its centre too, which comes out at −3.97 eV, so neither is given as a value.", "Within 1.5 eV of the Fermi level the density of states, per eV and atom and averaged over about 0.1 eV, is highest (0.47) at the lower end of that range. Within 1.5 eV of the Fermi level it is lowest (0.15) at the Fermi level.", "The remaining notes are on the crystal's structure and ground state.", "The crystal lies 35 meV per atom above another structure of this formula, one from the Materials Project in space group P2_1/c."]}, "run_times": {"this_property": ["Our DFT code, r²SCAN+rVV10 single point with density of states (6 atoms, 324 k-points, 2,048-point k-mesh for the density of states): 16 s on 16 vCPUs (Intel Xeon)."]}}